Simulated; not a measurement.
{"formula": "Ra2N2H", "space_group": "C2/c", "property": "electric field gradients and quadrupole couplings", "method": {"name": "r²SCAN", "program": "dft", "known_error": "In our tests on 74 crystals, none a known magnet or with a U, 83 quadrupole couplings lay typically 10% from the measured ones, but small ones can be far off, and in four salts with nearly degenerate d orbitals Fe's Mössbauer splittings were mostly 1.6 to 3 times too large."}, "notes": ["The gradients are for atoms at rest. Vzz is the tensor's principal value of largest size. A coupling is the size of eQVzz/h, for the isotope's tabulated quadrupole moment Q (Stone, IAEA, INDC(NDS)-0833, 2021).", "We haven't compared a gradient at Ra with measurement, so the known error doesn't cover it.", "The gradients are those of the magnetic state, whose order, uneven filling of the orbitals or slight distortion can give a site a gradient or an asymmetry that the structure's symmetry forbids. Where it makes a site's atoms differ, the largest is given. An NQR line leaves out the hyperfine field of that order, which would split it.", "Our tests had no ²H, and no ¹⁴N in a molecule. Where water or a CH₃, NH₃ or NH₄ group turns, a measured coupling is an average, and can be far smaller.", "The values leave out spin–orbit coupling.", "The remaining notes are on the crystal's structure and ground state.", "Nearly all the compounds of Ra from which the hull is built are copies of like elements' compounds, so a missing competing phase is likelier than usual."], "caution": "Some of these results are doubtful; see the notes after them.", "structure": {"cell": {"a": 14.537, "b": 4.385, "c": 7.29, "beta": 102.81}, "sites": [["Ra", "8f", 0.1318, 0.2015, 0.1414], ["N", "8f", 0.2242, 0.3567, 0.5228], ["H", "4e", 0, 0.7155, 0.25]], "relaxed_in": "r²SCAN", "starting_structure": "a guess, made by putting other elements into another crystal's structure, with its cell estimated from like compounds, by learned potentials and a fit to DFT's volumes"}, "values": {"sites": {"Ra": {"Vzz_1e21_V_per_m2": -9.39, "asymmetry": 0.4}, "N": {"Vzz_1e21_V_per_m2": -4.22, "asymmetry": 0.45, "Vzz_axis": "at 87° to its shortest bond (to N)", "isotope": "14N", "quadrupole_coupling_size_MHz": 2.08, "highest_NQR_line_MHz": 1.8}, "H": {"Vzz_1e21_V_per_m2": -0.01}}}, "ground_state": {"method": "r²SCAN", "program": "dft", "energy_above_hull_meV_per_atom": 45, "magnetic_order": "ferromagnetic", "kind_of_order_is_decided_in_this_method": false}, "notes_on_the_results": {"notes": ["By Löwdin's projections, N's p orbital along the axis of Vzz holds 1.43 electrons, and the two across it 1.21 each on average. These counts move charge from anions to cations, so they compare only between sites with like neighbours, and to about 0.03 electron. In our tests such counts followed large changes of a gradient, but not always those of about 10%.", "At Ra and H, a coarser mesh of k-points may change the gradient by up to a quarter, or by 0.04 × 10²¹ V/m² where it is small.", "At H the asymmetry comes out as 0.66, and 2H's coupling and highest NQR line as 0.0006 and 0.0006 MHz. Only Vzz is given as a value, and it shows only that the gradient is near zero, since in a metal so small a one may be mostly the k-mesh's noise.", "The remaining notes are on the crystal's structure and ground state.", "The magnetic order is undecided, since a rougher run with opposed spins, which are slight within the atomic spheres, ended near or below parallel spins and wasn't followed up. DFT often gives a metal weak moments that the real one lacks, so this one's may not be real."]}, "run_times": {"this_property": ["r²SCAN single point with electric field gradients, 2 runs (10 atoms, spin-polarised): 82 s (972 k-points) and 88 s (1,920 k-points) on 16 vCPUs.", "r²SCAN single point (10 atoms, 432 k-points, spin-polarised): 64 s on 16 vCPUs (Intel Xeon).", "Together these used 62 vCPU-minutes."]}}